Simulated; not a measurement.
{"formula": "Cu2CdSiS4", "space_group": "I-42m", "property": "Raman spectrum", "method": {"name": "harmonic modes at Γ, from force constants, Born charges and Raman tensors by perturbation theory in r²SCAN, with Placzek's formula for a powder's areas at 532 nm and 300 K, off resonance", "program": "The DFT code, with our own scripts for the modes, their symmetries and their areas", "known_error": "In our tests on 40 insulators, half of 110 measured Raman lines were met within 1.4%, and nine in ten within 7%; the line of largest area was the one that is measured strongest in 8 of 10 crystals (whose spectra we took from memory), and no efficiency was set against a measured one."}, "notes": ["Strongest means of largest area. Widths aren't calculated, and a narrow line may stand taller.", "Only a few kinds of bond are examined in naming a mode's motion, so it may also stretch others.", "Copper's filled 3d levels lie too high in r²SCAN, which often makes the gap far too narrow, so the electrons' response may be several times too large.", "Stability away from Γ wasn't calculated.", "The remaining notes are on the crystal's structure and ground state.", "r²SCAN puts Cu's and Ag's filled d levels too high, so such a compound's gap is typically 0.6 to 1.1 eV too narrow, and can close."], "caution": "Some of these results are doubtful; see the notes after them.", "structure": {"cell": {"a": 5.457, "c": 10.252}, "sites": [["Cu", "4d", 0, 0.5, 0.25], ["Cd", "2a", 0, 0, 0], ["Si", "2b", 0, 0, 0.5], ["S", "8i", 0.2186, 0.2186, 0.3705]], "relaxed_in": "r²SCAN", "starting_structure": "a calculated one from the Alexandria database"}, "values": {"lines_allowed_by_symmetry": 14, "strongest_line_cm-1": 281, "strongest_line_percent_of_area": 37, "strongest_line_efficiency_1e-9_per_cm_per_sr": 2100, "total_efficiency_1e-9_per_cm_per_sr": 5600, "lines": [{"frequency_cm-1": 61, "symmetry": "E", "area_percent_of_strongest": "<1", "kinetic_energy_and_motion": "Cd 45%, Cu 38%, S 16%"}, {"frequency_cm-1": 81, "symmetry": "B1", "area_percent_of_strongest": 2, "kinetic_energy_and_motion": "Cu 93%"}, {"frequency_cm-1": 86, "symmetry": "B2", "area_percent_of_strongest": 2, "kinetic_energy_and_motion": "Cd 64%, Cu 19%"}, {"frequency_cm-1": 114, "symmetry": "E", "area_percent_of_strongest": "<1", "kinetic_energy_and_motion": "Cu 88%"}, {"frequency_cm-1": 163, "symmetry": "B2", "area_percent_of_strongest": 9, "kinetic_energy_and_motion": "Cu 49%, S 38%"}, {"frequency_cm-1": 184, "symmetry": "E", "area_percent_of_strongest": 3, "kinetic_energy_and_motion": "S 41%, Cu 26%, Si 17%"}, {"frequency_cm-1": 269, "symmetry": "E", "area_percent_of_strongest": 16, "kinetic_energy_and_motion": "S 85%"}, {"frequency_cm-1": 281, "symmetry": "E", "area_percent_of_strongest": 100, "kinetic_energy_and_motion": "S 79%"}, {"frequency_cm-1": 296, "symmetry": "A1", "area_percent_of_strongest": 49, "kinetic_energy_and_motion": "S 100%"}, {"frequency_cm-1": 301, "symmetry": "B1", "area_percent_of_strongest": 10, "kinetic_energy_and_motion": "S 93%"}, {"frequency_cm-1": 312, "symmetry": "B2", "area_percent_of_strongest": "<1", "kinetic_energy_and_motion": "S 84%"}, {"frequency_cm-1": 384, "symmetry": "A1", "area_percent_of_strongest": 78, "kinetic_energy_and_motion": "S 100%"}, {"frequency_cm-1": 478, "symmetry": "E", "area_percent_of_strongest": "<1", "kinetic_energy_and_motion": "Si 60%, S 40%; stretches Si–S"}, {"frequency_cm-1": 505, "symmetry": "B2", "area_percent_of_strongest": "<1", "kinetic_energy_and_motion": "Si 64%, S 36%; stretches Si–S"}], "optical_modes_by_where_symmetry_allows_them": {"Raman": "2A1 + 2B1", "Raman and infrared": "4B2 + 6E", "neither Raman nor infrared": "A2"}, "mean_electronic_permittivity": 6.81}, "ground_state": {"method": "r²SCAN", "program": "dft", "energy_above_hull_meV_per_atom": 0, "magnetic_order": "none"}, "notes_on_the_results": {"notes": ["The line at 384 cm⁻¹ is 78% as strong as the strongest, so the calculation's error could make them change places.", "With a least direct gap of only 1.40 eV in r²SCAN, the Raman strengths are rough, and in our test a gap of 1.2 eV gave ZnO the wrong strongest line. They grow fast as a gap narrows, so any error in the gap shows in them, and a laser of 2.33 eV that is near the real gap, or above it, gives other strengths, by resonance.", "Polar modes are given at their transverse frequencies, with only the Raman area that is scattered within about 15 cm⁻¹ of those. Their longitudinal and oblique waves scatter at other frequencies, up to 532 cm⁻¹, and are left out of the lines, the total and the shares."]}, "run_times": {"this_property": ["r²SCAN DFPT Γ-point phonons, permittivity and Born charges with their ground state (8 atoms, 147 k-points, further k-points of its own for the field's response): 37 s on 16 vCPUs (AMD EPYC).", "r²SCAN DFPT Raman tensors and χ⁽²⁾ with their ground state (8 atoms, 5×5×5 k-mesh, 8×8×8 k-mesh for the density and further k-points of its own for the field's response): 4.2 min on 16 vCPUs (AMD EPYC).", "Together these used 77 vCPU-minutes."]}}